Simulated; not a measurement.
{"formula": "Zn5SeS4", "space_group": "I-4m2", "property": "point defect", "of": {"defect": "Se on Zn's site", "site": ["Zn", "4e", 0, 0, 0.1957]}, "method": {"name": "HSE06 supercell at one k-point, with the atoms held where r²SCAN left them after a search in PBEsol, and corrected for its size", "program": "VASP 6.6.1, with our DFT code for the band gap and the permittivities, and pydefect 0.10.1 for the correction", "known_error": "This sort of defect wasn't checked systematically, but donors' levels deeper than 0.1 eV were 0.3 eV from measured ones on average, and anion vacancies' 0.5 eV."}, "notes": ["Charges from +4 to −2 were calculated, in a supercell of 90 atoms whose images lie 11.6 Å apart. There, at one mean-value k-point, away from Γ, VASP relaxed 29 defect structures with PBEsol, and then, with r²SCAN, the best at each charge that the defect held. A relaxation stops, often at its first step in the second functional, once it is predicted to gain under 4 meV more in the first or 8 meV in the second, and that gain is counted. One that runs out of steps may have up to 50 meV left. The size correction (after Kumagai and Oba) uses a static permittivity of 8.7. Of three sites it is on the one that is lowest at a charge of +4, by 0.40 and 0.41 eV in PBEsol. Its other charges were started only there, and on another site its levels may differ.", "Only the nearest neighbours are listed, so longer bonds may be left out.", "The remaining notes are on the crystal's structure and ground state.", "The gap in r²SCAN is typically 20 to 30% too narrow, by our tests."], "caution": "Some of these results are doubtful; see the notes after them.", "values": {"host_band_gap_eV": 3.05, "stable_charges": [2, 1, 0, -1, -2], "transition_levels": [{"charges": "+2/+1", "above_valence_band_eV": 0.31, "below_conduction_band_eV": 2.73}, {"charges": "+1/0", "above_valence_band_eV": 0.67, "below_conduction_band_eV": 2.37}, {"charges": "0/-1", "above_valence_band_eV": 2.16, "below_conduction_band_eV": 0.89}, {"charges": "-1/-2", "above_valence_band_eV": 2.26, "below_conduction_band_eV": 0.78}]}, "structure": {"cell": {"a": 3.851, "c": 27.201}, "sites": [["Zn", "2a", 0, 0, 0], ["Zn", "4e", 0, 0, 0.1957], ["Zn", "4e", 0, 0, 0.4022], ["Se", "2c", 0, 0.5, 0.25], ["S", "4f", 0, 0.5, 0.0489], ["S", "4f", 0, 0.5, 0.6468]], "relaxed_in": "r²SCAN", "starting_structure": "a calculated one from the Materials Project"}, "ground_state": {"method": "r²SCAN", "program": "our DFT code", "energy_above_hull_meV_per_atom": 6, "magnetic_order": "none"}, "notes_on_the_results": {"notes": ["VASP then ran HSE06 on five of the defect's structures and on the perfect cell, with the atoms held. Those are the states that were stable in r²SCAN or might become so, and the hybrid hasn't tested any other charge. The valence-band top is the perfect cell's highest level, moved by r²SCAN's step from its k-point to the true top, and the gap of 3.0 eV is HSE06's by our DFT code.", "As the Fermi level rises through the gap, the defect's charge goes from +2 to +1, then 0, then −1, then −2. (+2/+1) lies 0.31 eV above the valence-band top and 2.73 eV below the conduction-band bottom. (+1/0) lies 0.67 eV above the valence-band top and 2.37 eV below the conduction-band bottom. (0/−1) lies 2.16 eV above the valence-band top and 0.89 eV below the conduction-band bottom. (−1/−2) lies 2.26 eV above the valence-band top and 0.78 eV below the conduction-band bottom.", "Counting from the valence-band top, the study from r²SCAN's energies, in the same gap, has (+2/+1) at 0.33 eV; (+1/0) at 0.78 eV; (0/−1) at 2.10 eV; (−1/−2) at 2.28 eV.", "At a charge of +2, it has 2 Se at 2.49 Å and 2 S at 2.52 Å, where Zn had 2 S at 2.34 Å and 2 Se at 2.43 Å. At a charge of +1, with one unpaired electron and 80% of the atoms' spin on one Se and one S, it has 2 Se at 2.48 Å and 2 S at 2.54 to 2.96 Å, where Zn had 2 S at 2.34 Å and 2 Se at 2.43 Å, and lies 0.5 Å off the site. At a charge of 0, it has 2 Se at 2.49 Å and 1 S at 2.52 Å, where Zn had 2 S at 2.34 Å and 2 Se at 2.43 Å (of which 1 S is now 3.29 Å away), and lies 0.9 Å off the site. At a charge of −1, with one unpaired electron and 64% of the atoms' spin on one Se, it has 2 S at 2.42 Å and 1 Se at 3.01 Å, where Zn had 2 S at 2.34 Å and 2 Se at 2.43 Å (of which 1 Se is now 3.31 Å away), and lies 1.1 Å off the site. At a charge of −2, it has 2 S at 2.36 to 2.58 Å and 2 Zn at 2.58 Å, where Zn had 2 S at 2.34 Å and 2 Se at 2.43 Å (of which 2 Se are now 3.38 Å away), and lies 1.4 Å off the site, and one S atom has moved 1.1 Å away from the defect's site.", "The charge −1 is stable by only 0.05 eV, which is within this method's error, so it may not be stable at all. HSE06 often makes so wide a gap too narrow, by a few tenths of an eV or, in the widest, by over 2 eV, so levels may lie further from one edge or both than is given, and one just inside the true gap may be missed."]}, "run_times": {"this_property": ["Our DFT code, r²SCAN single point (10 atoms, 49 k-points): 9 s on 4 vCPUs (AMD EPYC).", "Our DFT code, HSE06 single point (10 atoms, 49 k-points): 41 s on 16 vCPUs (AMD EPYC).", "Our DFT code, r²SCAN single point with band energies (10 atoms, 144 k-points, bands at 4 k-points): 14 s on 4 vCPUs (AMD EPYC).", "Our DFT code, r²SCAN DFPT Γ-point phonons, permittivity and Born charges with their ground state (10 atoms, 81 k-points, further k-points of its own for the field's response): 33 s on 16 vCPUs (AMD EPYC).", "pydefect, finite-size charge corrections, 31 runs: 2 to 4 s each on 4 vCPUs, summing to 78 s.", "Its runs, timed or not, include those on the perfect crystal, and the semilocal search for the defect's structures."]}}